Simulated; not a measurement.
{"formula": "Y2ZrPd9", "space_group": "P4/mmm", "property": "plasma frequency and Fermi velocity", "method": {"name": "r²SCAN", "program": "The DFT code and BoltzTraP2 26.3.1", "known_error": "In our tests on 28 metals, its plasma frequencies missed the measured ones by 13% in the median and were mostly too high, most of all in the magnets Fe and FeSn, at 1.7 and 2.6 times the measured."}, "notes": ["BoltzTraP2 interpolated the bands from 270 irreducible k-points. The sums over the Fermi surface are at 300 K, without spin–orbit coupling. The plasma frequency is Drude's, unscreened. All electrons are taken to have one mean free path λ, which isn't calculated. Correlations that make electrons heavier are left out."], "values": {"plasma_frequency_eV": 4.11, "rms_fermi_velocity_1e5_m_per_s": 6.72, "resistivity_times_mean_free_path_1e-16_ohm_m2": 20.9, "lowest_plasma_frequency_eV": 4.06, "highest_plasma_frequency_eV": 4.21, "resistivity_times_mean_free_path_along_best_axis_1e-16_ohm_m2": 20.3, "resistivity_times_mean_free_path_along_worst_axis_1e-16_ohm_m2": 22.2}, "structure": {"cell": {"a": 4.06, "c": 12.19}, "sites": [["Y", "2g", 0, 0, 0.3325], ["Zr", "1a", 0, 0, 0], ["Pd", "1c", 0.5, 0.5, 0], ["Pd", "2e", 0, 0.5, 0.5], ["Pd", "2h", 0.5, 0.5, 0.3293], ["Pd", "4i", 0, 0.5, 0.1586]], "relaxed_in": "r²SCAN", "starting_structure": "a calculated one from the Alexandria database"}, "ground_state": {"method": "r²SCAN", "program": "dft", "energy_above_hull_meV_per_atom": 0, "magnetic_order": "none"}, "notes_on_the_results": {"notes": ["The plasma frequency is 4.06 eV in the ab plane and 4.21 along c, with a root mean square of 4.11. On their own k-mesh, these sums have 0.24 states per eV and atom at the Fermi level.", "The resistivity times λ is 20.3 × 10⁻¹⁶ Ω m² in the ab plane and 22.2 along c, with a harmonic mean of 20.9."]}, "run_times": {"this_property": ["r²SCAN single point with band energies (12 atoms, 256 k-points, bands at 50 k-points): 25 s on 4 vCPUs (AMD EPYC).", "r²SCAN single point with band energies, 4 runs (12 atoms, 256 k-points): from 12 s (bands at 270 k-points) to 28 s (bands at 320 k-points) on 16 vCPUs (AMD EPYC), summing to 77 s.", "BoltzTraP2, band interpolation and Boltzmann transport, 3 runs (12 atoms, 8 bands): from 8 s (50 irreducible k-points) to 10 s (270 irreducible k-points) on 4 vCPUs (AMD EPYC), summing to 27 s.", "Together these used 24 vCPU-minutes."]}}